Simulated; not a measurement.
{"formula": "LaYZn2In2", "space_group": "P-3m1", "property": "Bader charges", "method": {"name": "r²SCAN, with Bader's analysis of the density", "program": "our DFT code", "known_error": "In our tests on over 100 crystals, our DFT code's and VASP's mean charges of an element differed by 0.01 e in the median, and by about 0.3 e at most, in perchlorates, where our DFT code's match a calculation with all the electrons."}, "notes": ["A Bader charge is not an oxidation state: in a salt it's usually smaller, and in an alloy it also counts how the atoms share the space.", "Our own script averages the atoms' charges, and gives any maximum of the density on a bond between two like atoms of a non-metal or metalloid to those atoms.", "Electrons between the atoms, as in an electride, count as an atom's unless the density has a maximum there."], "values": {"mean_charges_e": {"La": 1.38, "Y": 1.57, "Zn": -0.55, "In": -0.92}, "mean_basin_volumes_Å3": {"La": 25.7, "Y": 17.0, "Zn": 21.6, "In": 30.0}}, "structure": {"cell": {"a": 4.667, "c": 7.73}, "sites": [["La", "1a", 0, 0, 0], ["Y", "1b", 0, 0, 0.5], ["Zn", "2d", "1/3", "2/3", 0.2909], ["In", "2d", "1/3", "2/3", 0.7313]], "relaxed_in": "r²SCAN", "starting_structure": "a calculated one from the Alexandria database"}, "ground_state": {"method": "r²SCAN", "program": "our DFT code", "energy_above_hull_meV_per_atom": 27, "magnetic_order": "none"}, "run_times": {"this_property": ["Our DFT code, r²SCAN single point with Bader charges (6 atoms, 756 k-points): 19 s on 4 vCPUs (AMD EPYC)."]}}